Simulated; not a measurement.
{"formula": "Mg2In5Bi5", "space_group": "C2/m", "property": "relaxed structure and formation energy", "method": {"name": "r²SCAN+rVV10", "program": "dft"}, "notes": ["The values with spin–orbit coupling rest on a further run, with no atom moved. All the others leave it out.", "The hull is built from a list of measured and predicted phases of these elements, in the same method. Most of those were relaxed by a learned potential and then loosely by DFT, which in a few left the potential's cell as it was.", "Without spin–orbit coupling, which lowers free atoms of Tl, Pb, Bi and Po, the cohesive energy is too high.", "The states at the Fermi level are averaged over about 0.1 eV.", "A label such as In1 counts that element's sites, in the structure's order.", "The formation energy is relative to hcp Mg, fcc In and rhombohedral Bi.", "Our list of phases has no other structure of this formula, so none was compared."], "structure": {"cell": {"a": 7.413, "b": 5.304, "c": 18.243, "beta": 97.1}, "sites": [["Mg", "4i", 0.1749, 0, 0.7372], ["In", "2a", 0, 0, 0], ["In", "4i", 0.3236, 0, 0.164], ["In", "4i", 0.3923, 0, 0.5823], ["Bi", "2c", 0, 0, 0.5], ["Bi", "4i", 0.2176, 0, 0.321], ["Bi", "4i", 0.3253, 0, 0.9021]], "relaxed_in": "r²SCAN+rVV10", "before_relaxation": {"source": "a calculated one from the Alexandria database", "space_group": "C2/m", "cell": {"a": 7.462, "b": 5.617, "c": 17.667, "beta": 96.85}, "sites": [["Mg", "4i", 0.2076, 0, 0.7353], ["In", "2a", 0, 0, 0], ["In", "4i", 0.2965, 0, 0.1609], ["In", "4i", 0.4056, 0, 0.5823], ["Bi", "2c", 0, 0, 0.5], ["Bi", "4i", 0.1852, 0, 0.3267], ["Bi", "4i", 0.3417, 0, 0.9055]]}}, "values": {"formation_energy_eV_per_atom": -0.039, "energy_above_hull_meV_per_atom": 71, "cohesive_energy_eV_per_atom": 2.51, "band_gap_eV": 0.0, "states_at_fermi_level_per_eV_per_atom": 0.32, "unenhanced_sommerfeld_coefficient_mJ_per_K2_per_mol_of_atoms": 0.76, "density_g_per_cm3": 7.78, "volume_Å3_per_atom": 29.66, "magnetic_order": "none", "formation_energy_with_spin_orbit_eV_per_atom": -0.033, "band_gap_with_spin_orbit_eV": 0.0, "states_at_fermi_level_with_spin_orbit_per_eV_per_atom": 0.31, "dimensions_of_bonding": 3, "is_polar": false, "nearest_neighbours_Å": {"Mg–Bi": 2.97, "In–Bi": 3.0}, "neighbours": {"Mg": "4 Bi (1 at 2.97, 2 at 3.00 and 1 at 3.08 Å) and 3 In (2 at 3.21 and 1 at 3.42 Å)", "In1": "6 Bi (2 at 3.17 and 4 at 3.37 Å) and 2 In at 3.60 Å", "In2": "4 Bi (1 at 3.00 and 3 at 3.06 Å), 2 Mg at 3.21 Å and 1 In at 3.60 Å", "In3": "6 Bi (1 at 3.10, 3 at 3.20 and 2 at 3.34 Å), 1 Mg at 3.42 Å and 1 In at 3.57 Å", "Bi1": "6 In (2 at 3.10 and 4 at 3.20 Å) [octahedron, angles 68 to 112°]", "Bi2": "3 Mg (1 at 2.97 and 2 at 3.00 Å) and 4 In (1 at 3.06, 1 at 3.20 and 2 at 3.34 Å)", "Bi3": "6 In at 3.00 to 3.37 Å and 1 Mg at 3.08 Å"}, "shortest_distances_of_other_pairs_Å": {"Bi–Bi": 3.82}, "lowest_mixture_of_other_formulas": [{"formula": "InBi", "space_group": "F-43m", "share_of_atoms": 0.611, "formation_energy_eV_per_atom": -0.04, "structure_is_from": "the Materials Project"}, {"formula": "Mg3Bi2", "space_group": "P-3m1", "share_of_atoms": 0.278, "formation_energy_eV_per_atom": -0.31, "structure_is_from": "the Materials Project"}, {"formula": "In", "share_of_atoms": 0.111}], "energy_above_that_mixture_meV_per_atom": 71}, "notes_on_the_results": {"notes": ["DFT reaches this structure both by itself and after a learned potential has taken the relaxation's first steps. No distortion of lower symmetry was looked for, except any that an order of spins or orbitals brings, so the crystal may be unstable against one.", "The InBi in the mixture lies 13 meV per atom below a measured form, which is in space group P4/nmm (COD 9008957).", "No moments survive from a start with parallel spins."], "on_the_method": {"known_error": "On compounds with a large volume per atom in our tests, it missed measured formation enthalpies by 0.06 eV per atom and volumes by 1.7% on average. Its competing phases and elements may have used any of our builds. Put on one zero, their energies agreed within 0.13 meV per atom in nine of ten, but about one magnetic run in fifty ended in another state."}}, "run_times": {"relaxation_and_ground_state": ["The learned potential PET-MAD, first guess at the structure, which DFT may not use (12 atoms): 13 s on 4 vCPUs (AMD EPYC).", "r²SCAN+rVV10 single point, 2 runs (12 atoms, spin-polarised): 25 s (24 k-points) and 26 s (32 k-points) on 4 vCPUs (AMD EPYC).", "r²SCAN+rVV10 single point, 3 runs (12 atoms): from 7 s (98 k-points, light settings) to 17 s (288 k-points) on 16 vCPUs (AMD EPYC), summing to 34 s.", "r²SCAN+rVV10 relaxation, 3 runs (12 atoms): from 11 s (48 k-points, 4 steps) to 42 s (128 k-points, 10 steps) on 16 vCPUs (AMD EPYC), summing to 80 s.", "r²SCAN+rVV10 single point with band energies (12 atoms, 144 k-points, bands at 204 k-points): 20 s on 16 vCPUs (AMD EPYC).", "r²SCAN+rVV10 single point with density of states (12 atoms, 64 k-points, 512-point k-mesh for the density of states): 16 s on 16 vCPUs (AMD EPYC).", "r²SCAN+rVV10+SOC single point with density of states (12 atoms, 64 k-points, 512-point k-mesh for the density of states): 45 s on 16 vCPUs (AMD EPYC).", "Together these used 56 vCPU-minutes."]}}